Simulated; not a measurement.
{"property": "hyperfine couplings of a paramagnetic defect, as ESR and ENDOR would see them", "host": "germanium", "formula": "Ge", "defect": "B on a site of Ge next to S on a site of Ge", "symbol": "B_Ge–S_Ge", "charge": 0, "spin_S": "1/2", "method": "Every coupling is calculated by DFT, and not measured, in the plane-wave PAW program VASP 6.6.1 (a patched build), with the tensors as in Szász, Hornos, Marsman and Gali (Phys. Rev. B 88, 075202). Each is under its method's name: the screened hybrid HSE06; DD-PBE0, an unscreened hybrid with a share of 1/ε∞ = 0.065 of exact exchange (with ε∞ from HSE06 in our DFT code); the meta-GGA r²SCAN; or the GGA PBEsol. With less exact exchange a trapped carrier tends to spread further. The cell has 216 sites, on the measured lattice (at 298 K, doi:10.1107/S0021889875010965), with one mean-value k-point, a cutoff of 400 eV and the PAW files B, Ge_GW and S_GW. The starting structure and the spin came from an earlier search over sites, shapes and spins, in r²SCAN and HSE06 in our DFT code. HSE06 relaxed it at that spin, aiming at forces under 0.05 eV/Å. Each method was then made self-consistent at that one structure and spin, from HSE06's orbitals. To show the one k-point's error, which is probably smaller in the hybrids, PBEsol was also run on a 2×2×2 Monkhorst–Pack mesh. The contact term includes VASP's perturbative term for the core's polarisation at B, which VASP finds with a GGA's potential in every method. It leaves out the frozen core's polarisation at Ge and S. No quadrupole coupling is given for Ge, as the field gradient there depends too much on the PAW file or on spin–orbit coupling. The calculation is scalar-relativistic, with no spin–orbit coupling, and so has no g shift and no orbital term. It has no vibrations either. Nuclear spins, moments and abundances are from EasySpin's table, after Stone (IAEA INDC(NDS)-0658 and 0650).", "lab_check": "For nuclei other than transition-metal guests' own, the method passed its check against 73 measured couplings of 45 centres: HSE06's median error in a coupling's size was 7%, with 65 within 30%. DD-PBE0's was 7%, r²SCAN's 10% and PBEsol's 19%. HSE06's median error in 16 measured quadrupole couplings' sizes was 8%, and 58 of 71 centres had the point group of their source's model. Signs weren't checked, and many of the measured values were read from abstracts or from others' tables. Another 8 measured centres have no finished calculation.", "known_error": "In tests in HSE06 on a few centres, the largest coupling of the atom with the most spin changed by up to 7% in a cell twice as large (5 centres, in SiC, AlN, Si₃N₄ and HfO₂), by up to 3% with a higher cutoff and finer grids (9 centres), and by under 1% when relaxed further (10). In the first two of those tests, weaker couplings changed by up to 11% and 6%. All of those were at the Γ point. For five more centres in smaller cells of InGaZnO₄, In₂O₃ and ZnO, three of them at a mean-value point, the higher cutoff and finer grids changed none by over 4%. In narrower gaps the spin reaches further, and the errors are larger: for Se⁺ in Si, in PBEsol, 512 sites on a mesh changed the nearest Si's coupling by about 20%, and a weaker one by over a factor of two. Each PAW file was tested on a few small radicals or free ions, against all-electron X2C in PySCF in the same functional, with the coupling's operator by our own code. Each isotope below has VASP's error in a for the worst test with s-like spin, and for the worst with pure p or d spin, whose a comes from polarisation alone, where there was such a test. Those errors are percentages of the all-electron HSE06 value, and a positive one lies on the side away from zero. With p or d spin, much of r²SCAN's and PBEsol's difference from HSE06 in a is this error in the core's treatment, so b and the atoms' spins compare the functionals more fairly. The field gradients weren't tested in that way. Quadrupole couplings of B, Zn, Ga, Ge and In may be somewhat off. Searching 61 defects again, with three times the random moves, found a lower state at 7 of their 183 stable charges (4%).", "definitions": "Couplings are for H = S·A·I, with the state's whole spin S, and include the sign of the isotope's magnetic moment. The isotropic part a is the contact term. The axial part b is half of the dipolar principal value of largest size, so an axial tensor has a + 2b along its axis and a − b across it. At g = 2, 28.0 MHz splits a line by 1 mT. Vzz is the electric field gradient's principal value of largest size, and η is |Vxx − Vyy|/|Vzz|. In the methods other than HSE06, b and Vzz are from the principal values whose axes lie nearest to HSE06's. An atom's spin is the net spin, in electrons, of all the space that is nearer to it than to any other atom, so a vacancy's is shared among its neighbours. The parts by angular momentum are those within its PAW sphere, which misses much of a diffuse orbital and can take in some of a neighbour's. Places are in Å from the defect's middle. They and the axes are in the Cartesian frame of the primitive cell below. A small v is a vacancy.", "structure_in_HSE06": {"in_words": "One S lies 0.49 Å from a 4-fold site of Ge, with 1 B at 2.01 Å and 3 Ge at 2.46 to 2.96 Å. One B lies on a 4-fold site of Ge, with 1 S at 2.01 Å and 3 Ge at 2.13 to 2.18 Å. Those two atoms are 2.01 Å apart.", "atoms_as_element_x_y_z_spin": ["S -0.63 0.55 -0.55 0.11", "B 0.63 -0.55 0.55 0.01", "Ge -0.51 -1.82 1.82 0.01", "Ge 1.95 0.72 1.74 0.00", "Ge 1.95 -1.74 -0.72 0.00", "Ge -2.06 2.21 0.58 0.01", "Ge -2.06 -0.58 -2.21 0.01", "Ge 0.78 2.39 -2.39 0.47"]}, "spin_on_all_atoms_by_element": {"HSE06": {"B": 0.01, "Ge": 0.88, "S": 0.11}, "DD-PBE0": {"B": 0.02, "Ge": 0.88, "S": 0.11}, "r²SCAN": {"B": 0.01, "Ge": 0.87, "S": 0.12}, "PBEsol": {"B": 0.03, "Ge": 0.89, "S": 0.08}, "PBEsol on the mesh": {"B": 0.02, "Ge": 0.9, "S": 0.07}}, "isotopes": {"³³S": {"I": "3/2", "γ/2π_MHz/T": 3.272, "Q_barn": -0.0678, "natural_abundance_percent": 0.76, "tests_on_radicals": {"with s-like spin": {"all_electron_a_in_HSE06_MHz": 230, "VASP's_error_percent": {"HSE06": 1, "r²SCAN": -3, "PBEsol": 3}}, "with pure p spin": {"all_electron_a_in_HSE06_MHz": 34.3, "VASP's_error_percent": {"HSE06": -1, "r²SCAN": -18, "PBEsol": 18}}, "VASP's_error_in_b_in_HSE06_percent": 0}}, "¹¹B": {"I": "3/2", "γ/2π_MHz/T": 13.663, "Q_barn": 0.04059, "natural_abundance_percent": 80.1, "tests_on_radicals": {"with s-like spin": {"all_electron_a_in_HSE06_MHz": 375, "VASP's_error_percent": {"HSE06": 1, "r²SCAN": 2, "PBEsol": 4}}, "with pure p spin": {"all_electron_a_in_HSE06_MHz": -22.0, "VASP's_error_percent": {"HSE06": 99, "r²SCAN": -81, "PBEsol": 5}}, "VASP's_error_in_b_in_HSE06_percent": 2}}, "⁷³Ge": {"I": "9/2", "γ/2π_MHz/T": -1.49, "Q_barn": -0.19, "natural_abundance_percent": 7.73, "tests_on_radicals": {"with s-like spin": {"all_electron_a_in_HSE06_MHz": -209, "VASP's_error_percent": {"HSE06": 1, "r²SCAN": -2, "PBEsol": 1}}, "with pure p spin": {"all_electron_a_in_HSE06_MHz": -60.2, "VASP's_error_percent": {"HSE06": -3, "r²SCAN": -14, "PBEsol": 0}}, "VASP's_error_in_b_in_HSE06_percent": 1}}}, "about_the_shells": "No symmetry was imposed on the runs. The approximate point group has those of the crystal's operations that keep the nearby atoms within 0.07 Å (0.2 Å in a flexible network, if its bonds match), and the main spins and their couplings within 15%, in HSE06 or on a mesh if one was run. Spins and tensors are averaged over it, since the supercell and its k-point often have less symmetry than the defect. Where they split like nuclei by more than that, the group found is too low. A shell is the nuclei of one element that lie about as far from the defect's middle and whose principal values match within about 5% of the largest, by symmetry or by chance. Its values are their mean, and its place, neighbours and axis are those of one of them. Only the defect's own atoms, those with the most spin and the most strongly coupled are given, and none that lies nearly as close to the defect's image in the next cell. The values are for one frozen structure, whose spin can be gathered on fewer atoms than ESR finds. A real centre that hops or tunnels between like distortions shows their average, and one on another of the host's sites may differ.", "approximate_point_group": "Cs", "shells": [{"nucleus": "³³S", "count": 1, "role": "the defect's own", "place_Å": "-0.63 0.55 -0.55", "from_the_nearest_atom_with_the_most_spin_Å": 2.96, "neighbours": "1 B at 2.01 Å and 2 Ge at 2.46 Å", "spin_on_each_atom": {"HSE06": 0.113, "DD-PBE0": 0.106, "r²SCAN": 0.118, "PBEsol": 0.083, "PBEsol on the mesh": 0.073}, "spin_in_its_sphere_in_HSE06": {"s": 0.021, "p": 0.06, "d": 0.002}, "isotropic_a_MHz": {"HSE06": 107, "DD-PBE0": 119, "r²SCAN": 114, "PBEsol": 161, "PBEsol on the mesh": 133}, "axial_b_MHz": {"HSE06": 9.34, "DD-PBE0": 8.57, "r²SCAN": 9.67, "PBEsol": 5.89, "PBEsol on the mesh": 4.29}, "principal_values_in_HSE06_MHz": [126, 98.5, 97.5], "axis_of_b_in_HSE06": "0.50 0.61 -0.61", "quadrupole_coupling_eQVzz/h_MHz": {"HSE06": 21.8, "DD-PBE0": 19.5, "r²SCAN": 20.9, "PBEsol": 15.0, "PBEsol on the mesh": 16.8}, "η_in_HSE06": 0.08}, {"nucleus": "¹¹B", "count": 1, "role": "the defect's own", "place_Å": "0.63 -0.55 0.55", "from_the_nearest_atom_with_the_most_spin_Å": 4.16, "neighbours": "1 S at 2.01 Å and 3 Ge at 2.13 to 2.18 Å", "spin_on_each_atom": {"HSE06": 0.013, "DD-PBE0": 0.018, "r²SCAN": 0.013, "PBEsol": 0.028, "PBEsol on the mesh": 0.023}, "spin_in_its_sphere_in_HSE06": {"p": 0.004}, "isotropic_a_MHz": {"HSE06": -1.2, "DD-PBE0": -0.19, "r²SCAN": -0.23, "PBEsol": 5.07, "PBEsol on the mesh": 5.96}, "core's_part_of_a_in_HSE06_MHz": -0.79, "axial_b_MHz": {"HSE06": 1.03, "DD-PBE0": 1.28, "r²SCAN": 1.12, "PBEsol": 1.66, "PBEsol on the mesh": 1.22}, "principal_values_in_HSE06_MHz": [-2.32, -2.14, 0.85], "axis_of_b_in_HSE06": "-0.47 0.62 -0.62", "quadrupole_coupling_eQVzz/h_MHz": {"HSE06": 1.13, "DD-PBE0": 1.06, "r²SCAN": 1.11, "PBEsol": 0.97, "PBEsol on the mesh": 1.02}, "η_in_HSE06": 0.1}, {"nucleus": "⁷³Ge", "count": 1, "role": "the one with the most spin in HSE06", "place_Å": "0.78 2.39 -2.39", "neighbours": "3 Ge at 2.42 to 2.43 Å", "spin_on_each_atom": {"HSE06": 0.466, "DD-PBE0": 0.404, "r²SCAN": 0.455, "PBEsol": 0.286, "PBEsol on the mesh": 0.275}, "spin_in_its_sphere_in_HSE06": {"s": 0.053, "p": 0.215, "d": -0.001}, "isotropic_a_MHz": {"HSE06": -183, "DD-PBE0": -141, "r²SCAN": -173, "PBEsol": -73.3, "PBEsol on the mesh": -92.6}, "axial_b_MHz": {"HSE06": -22.1, "DD-PBE0": -19.3, "r²SCAN": -22.0, "PBEsol": -14.0, "PBEsol on the mesh": -13.2}, "principal_values_in_HSE06_MHz": [-227, -161, -160], "axis_of_b_in_HSE06": "0.59 0.57 -0.57"}, {"nucleus": "⁷³Ge", "count": 1, "place_Å": "0.77 5.18 -5.18", "from_the_nearest_atom_with_the_most_spin_Å": 3.95, "neighbours": "4 Ge at 2.44 to 2.45 Å", "spin_on_each_atom": {"HSE06": 0.039, "DD-PBE0": 0.037, "r²SCAN": 0.038, "PBEsol": 0.028, "PBEsol on the mesh": 0.03}, "spin_in_its_sphere_in_HSE06": {"s": 0.006, "p": 0.015, "d": 0.002}, "isotropic_a_MHz": {"HSE06": -20.4, "DD-PBE0": -19.7, "r²SCAN": -21.0, "PBEsol": -15.6, "PBEsol on the mesh": -16.0}, "axial_b_MHz": {"HSE06": -1.9, "DD-PBE0": -1.7, "r²SCAN": -1.92, "PBEsol": -1.21, "PBEsol on the mesh": -1.28}, "principal_values_in_HSE06_MHz": [-24.2, -18.9, -18.2], "axis_of_b_in_HSE06": "0.65 0.54 -0.54"}, {"nucleus": "⁷³Ge", "count": 2, "place_Å": "3.60 2.32 -5.15", "from_the_nearest_atom_with_the_most_spin_Å": 3.94, "neighbours": "4 Ge at 2.44 to 2.45 Å", "spin_on_each_atom": {"HSE06": 0.028, "DD-PBE0": 0.027, "r²SCAN": 0.027, "PBEsol": 0.02, "PBEsol on the mesh": 0.022}, "spin_in_its_sphere_in_HSE06": {"s": 0.004, "p": 0.009, "d": 0.002}, "isotropic_a_MHz": {"HSE06": -16.4, "DD-PBE0": -15.9, "r²SCAN": -16.9, "PBEsol": -12.3}, "axial_b_MHz": {"HSE06": -1.29, "DD-PBE0": -1.12, "r²SCAN": -1.3, "PBEsol": -0.77, "PBEsol on the mesh": -0.89}, "principal_values_in_HSE06_MHz": [-19.0, -15.4, -14.8], "axis_of_b_in_HSE06": "0.51 0.67 -0.54"}, {"nucleus": "⁷³Ge", "count": 1, "place_Å": "-0.66 6.58 -6.58", "from_the_nearest_atom_with_the_most_spin_Å": 6.1, "neighbours": "4 Ge at 2.44 to 2.45 Å", "spin_on_each_atom": {"HSE06": 0.025, "DD-PBE0": 0.025, "r²SCAN": 0.026, "PBEsol": 0.021, "PBEsol on the mesh": 0.02}, "spin_in_its_sphere_in_HSE06": {"s": 0.003, "p": 0.012, "d": 0.001}, "isotropic_a_MHz": {"PBEsol": -10.8, "PBEsol on the mesh": -14.9}, "axial_b_MHz": {"HSE06": -1.29, "DD-PBE0": -1.29, "r²SCAN": -1.36, "PBEsol": -1.02, "PBEsol on the mesh": -0.82}, "principal_values_in_HSE06_MHz": [-14.6, -10.8, -10.6], "axis_of_b_in_HSE06": "-0.54 0.60 -0.60"}, {"nucleus": "⁷³Ge", "count": 2, "place_Å": "5.00 6.56 -0.90", "from_the_nearest_atom_with_the_most_spin_Å": 6.12, "neighbours": "4 Ge at 2.45 Å", "spin_on_each_atom": {"HSE06": 0.021, "DD-PBE0": 0.021, "r²SCAN": 0.022, "PBEsol": 0.017, "PBEsol on the mesh": 0.017}, "spin_in_its_sphere_in_HSE06": {"s": 0.003, "p": 0.01}, "isotropic_a_MHz": {"HSE06": -11.6, "DD-PBE0": -12.5, "r²SCAN": -12.5, "PBEsol": -10.5, "PBEsol on the mesh": -13.9}, "axial_b_MHz": {"HSE06": -1.06, "DD-PBE0": -1.04, "r²SCAN": -1.12, "PBEsol": -0.81, "PBEsol on the mesh": -0.69}, "principal_values_in_HSE06_MHz": [-13.7, -10.6, -10.4], "axis_of_b_in_HSE06": "0.59 0.57 0.57"}, {"nucleus": "⁷³Ge", "count": 1, "caution": "Some of these results are doubtful; see the notes after them.", "place_Å": "-0.64 3.78 -3.78", "from_the_nearest_atom_with_the_most_spin_Å": 2.42, "neighbours": "4 Ge at 2.42 to 2.44 Å", "spin_on_each_atom": {"HSE06": 0.051, "DD-PBE0": 0.048, "r²SCAN": 0.046, "PBEsol": 0.035, "PBEsol on the mesh": 0.036}, "spin_in_its_sphere_in_HSE06": {"s": 0.001, "p": 0.013, "d": 0.005}, "isotropic_a_MHz": {"HSE06": -4.64, "DD-PBE0": -2.36, "r²SCAN": -5.68, "PBEsol": 1.03, "PBEsol on the mesh": -4.28}, "axial_b_MHz": {"HSE06": -1.93, "DD-PBE0": -1.77, "r²SCAN": -1.85, "PBEsol": -1.25, "PBEsol on the mesh": -1.25}, "principal_values_in_HSE06_MHz": [-8.5, -3.15, -2.27], "axis_of_b_in_HSE06": "0.62 -0.56 0.56", "notes_on_the_results": {"caution": ["Between the one k-point and the mesh, PBEsol differs by over a third in this shell's largest hyperfine coupling, so every method is rough there."]}}], "agreement_between_methods": {"about": "Each is against HSE06. The overlap is 1 − Σ|s − s′|/Σ(|s| + |s′|) over all atoms, and is 1 where their spins are the same. The counts and the mean are over the shells above that have a principal value of 5 MHz or more in HSE06, and the mean is of the changes' sizes, in the principal value whose axis lies nearest to that of HSE06's largest.", "DD-PBE0": {"overlap_of_the_atoms'_spins": 0.92, "shells_with_the_same_sign_of_a": "7 of 7", "same_strongest_shell": true, "mean_change_in_the_largest_principal_value_percent": 11}, "r²SCAN": {"overlap_of_the_atoms'_spins": 0.97, "shells_with_the_same_sign_of_a": "7 of 7", "same_strongest_shell": true, "mean_change_in_the_largest_principal_value_percent": 6}, "PBEsol": {"overlap_of_the_atoms'_spins": 0.71, "shells_with_the_same_sign_of_a": "6 of 7", "same_strongest_shell": false, "mean_change_in_the_largest_principal_value_percent": 36}}, "host_crystal": {"space_group": "Fd-3m", "primitive_cell_Å": ["0.0000 2.8289 -2.8289", "-2.8285 -2.8288 0.0000", "0.0000 2.8289 2.8289"], "supercell_matrix": [[3, 6, 3], [3, 0, 3], [3, 0, -3]], "nearest_image_Å": 17}, "run_times": ["a rough start in PBEsol or PBEsol+U, an HSE06 relaxation, and the couplings in HSE06 and then in the three other methods, and in PBEsol on a mesh, in VASP (216 atoms): 14,409 s on 32 vCPUs (AMD EPYC)."]}